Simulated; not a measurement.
{"material": "amorphous Sc₀.₉Hf₀.₁O₁.₅₅ on InP", "family": "amorphous insulators on silicon, germanium and other cubic channels", "design": {"channel": "InP", "host": "Sc", "guest": "Hf", "share": 0.1, "nitrogen": 0}, "what": "one periodic stack of amorphous Sc₀.₉Hf₀.₁O₁.₅₅ and InP(001), with two interfaces", "formula": "Hf6In48Sc52O102P40", "method": "A stack is periodic, with two abrupt interfaces on InP(001), and has no native oxide, interlayer, hydrogen or fixed charge. Both of the channel's faces end in In. The insulator has just enough extra anions to take the electrons of the faces' cut bonds. The insulator was melted and quenched between the faces by the learned potential PET-MAD, with every mass set to 25 u, under restraints that keep the channel whole, its back bonds free of anions, the anions apart and the film unpolarised. Then r²SCAN relaxed it for up to about eight steps at one k-point, with the channel's inner planes held, and lined up the two sides by the potentials at their atoms. The insulator's edges are medians over 6 cells of the glass alone, which PET-MAD quenched and r²SCAN relaxed. They are from PBE0 with 1/ε∞ of exact exchange, in one snapshot of PET-MAD's zero-point and 300 K vibrations. The channel's edges are HSE06's at r²SCAN's lattice, with the valence edge raised as spin–orbit coupling raises r²SCAN's. The code is our DFT code, but for the channel's lattice and spin–orbit shift and the glass's ε∞, which are VASP's.", "check_against_measurements": {"summary": "This method failed its check, against internal photoemission from one group on 12 channels and photoemission from seven groups on silicon. Between channels, a change in the insulator's conduction edge over the channel's valence edge was 0.68 eV off (root mean square), where 0.5 was allowed and predicting no change gives 0.70. A change of insulator was 0.69 eV off for electrons, against 0.64, and 0.87 for holes, against 0.92. Without silica, both were about twice as far off as predicting no change. Against internal photoemission, the conduction edges of insulators other than silica lay 0.5 eV too low on silicon, on average, and 0.5 eV too high on germanium. Barriers for holes were 0.7 eV too high on average, and Al₂O₃'s and HfO₂'s on silicon 0.9 to 2.3 eV too high. Nine of the alloy channels weren't compared, SiGe among them. The channel's gap, which the barrier for electrons subtracts, is unchecked, as are the density, the permittivity and the bonds.", "properties": {}}, "caveats": ["The potential feels no long-range field, and it sets where the ions near the interface end up, and so the interface's dipole. Melting eight pairs again in r²SCAN moved their mean barriers by up to 0.7 eV, and the standard errors leave that out.", "A stack has a gap if r²SCAN gives it over 0.3 eV at its one k-point. The others are averaged in, and the mean is unsound if they are the majority.", "By our own rule, a cell is partly crystallised if its cations' strongest Bragg peak is over half a perfect crystal's. Glassy ones have 0.15 to 0.4 of it, and some lie between.", "The hybrid's gaps of these glasses can miss those of real films by about 2 eV either way. Silica's is 9.9 eV against a measured 8.9 (Afanas'ev and Stesmans, 2000)."], "this_stack": {"electron_barrier_ev": 2.455, "hole_barrier_ev": 2.063, "r2scan_gap_at_one_k_point_ev": 1.563}, "mean_of_all_stacks": {"electron_barrier_ev": 2.581, "hole_barrier_ev": 1.937, "percent_with_a_gap": 100.0}, "partly_crystallised": false, "strongest_bragg_peak_of_the_cations": 0.188, "mean_atom_of_the_channel_faces": {"bonds_to_insulator_anions": 2.125, "bonds_to_insulator_cations": 0.125, "bonds_along_the_face": 0.0, "share_with_under_four_bonds": 0.125}, "largest_force_left_ev_angstrom": 0.593, "quench_ps": 14.1, "structure_from_learned_potential": {"lattice_angstrom": [[11.81, 0.0, 0.0], [0.0, 11.81, 0.0], [0.0, 0.0, 32.229]], "sites_fractional": [["In", 0.0129, 0.0236, 0.4616], ["In", 0.2557, 0.2592, 0.4648], ["In", 0.0351, 0.5484, 0.4697], ["In", 0.257, 0.7505, 0.4555], ["In", 0.4799, 0.9824, 0.459], ["In", 0.7723, 0.2784, 0.4514], ["In", 0.4748, 0.4726, 0.4636], ["In", 0.7597, 0.7596, 0.4513], ["P", 0.1256, 0.3899, 0.4205], ["P", 0.3735, 0.126, 0.4157], ["P", 0.1244, 0.8827, 0.4154], ["P", 0.3743, 0.6126, 0.4124], ["P", 0.6269, 0.3887, 0.414], ["P", 0.8788, 0.1284, 0.4106], ["P", 0.6234, 0.8779, 0.4103], ["P", 0.8918, 0.63, 0.4141], ["In", 0.0071, 0.2593, 0.3683], ["In", 0.2515, 0.0025, 0.3675], ["In", 0.0068, 0.7581, 0.3662], ["In", 0.2461, 0.4973, 0.3667], ["In", 0.5024, 0.2497, 0.3686], ["In", 0.752, 0.0033, 0.3655], ["In", 0.4969, 0.7443, 0.3668], ["In", 0.757, 0.5075, 0.3665], ["P", 0.125, 0.125, 0.3206], ["P", 0.375, 0.375, 0.3206], ["P", 0.125, 0.625, 0.3206], ["P", 0.375, 0.875, 0.3206], ["P", 0.625, 0.125, 0.3206], ["P", 0.875, 0.375, 0.3206], ["P", 0.625, 0.625, 0.3206], ["P", 0.875, 0.875, 0.3206], ["In", 0.0, 0.0, 0.2748], ["In", 0.25, 0.25, 0.2748], ["In", 0.0, 0.5, 0.2748], ["In", 0.25, 0.75, 0.2748], ["In", 0.5, 0.0, 0.2748], ["In", 0.75, 0.25, 0.2748], ["In", 0.5, 0.5, 0.2748], ["In", 0.75, 0.75, 0.2748], ["P", 0.125, 0.375, 0.229], ["P", 0.375, 0.125, 0.229], ["P", 0.125, 0.875, 0.229], ["P", 0.375, 0.625, 0.229], ["P", 0.625, 0.375, 0.229], ["P", 0.875, 0.125, 0.229], ["P", 0.625, 0.875, 0.229], ["P", 0.875, 0.625, 0.229], ["In", 0.0, 0.25, 0.1832], ["In", 0.25, 0.0, 0.1832], ["In", 0.0, 0.75, 0.1832], ["In", 0.25, 0.5, 0.1832], ["In", 0.5, 0.25, 0.1832], ["In", 0.75, 0.0, 0.1832], ["In", 0.5, 0.75, 0.1832], ["In", 0.75, 0.5, 0.1832], ["P", 0.125, 0.125, 0.1374], ["P", 0.375, 0.375, 0.1374], ["P", 0.125, 0.625, 0.1374], ["P", 0.375, 0.875, 0.1374], ["P", 0.625, 0.125, 0.1374], ["P", 0.875, 0.375, 0.1374], ["P", 0.625, 0.625, 0.1374], ["P", 0.875, 0.875, 0.1374], ["In", 0.0053, 0.9969, 0.0891], ["In", 0.261, 0.2392, 0.0908], ["In", 0.0021, 0.4991, 0.0921], ["In", 0.2466, 0.7534, 0.0909], ["In", 0.5029, 0.0052, 0.0889], ["In", 0.7472, 0.2485, 0.0895], ["In", 0.4989, 0.4979, 0.0916], ["In", 0.7481, 0.7528, 0.0926], ["P", 0.1419, 0.3768, 0.0481], ["P", 0.3913, 0.1354, 0.0385], ["P", 0.1418, 0.8857, 0.0407], ["P", 0.3653, 0.6169, 0.0464], ["P", 0.624, 0.3794, 0.0442], ["P", 0.8697, 0.1096, 0.0396], ["P", 0.6386, 0.8818, 0.0431], ["P", 0.8775, 0.6295, 0.0478], ["In", 0.9881, 0.27, 0.0147], ["In", 0.298, 0.9914, 0.9901], ["In", 0.0206, 0.7389, 0.0036], ["In", 0.2446, 0.5071, 0.993], ["In", 0.5165, 0.2725, 0.9847], ["In", 0.7976, 0.9417, 0.9874], ["In", 0.4903, 0.757, 0.0096], ["In", 0.7273, 0.5364, 0.0046], ["O", 0.9097, 0.2277, 0.8145], ["O", 0.266, 0.4678, 0.635], ["O", 0.3932, 0.8362, 0.4805], ["O", 0.5943, 0.1833, 0.61], ["Hf", 0.1268, 0.1516, 0.7093], ["Sc", 0.668, 0.0497, 0.8129], ["Sc", 0.1657, 0.0097, 0.885], ["O", 0.2615, 0.4253, 0.7596], ["Hf", 0.9243, 0.1021, 0.8595], ["Sc", 0.9026, 0.4001, 0.5588], ["O", 0.6779, 0.6477, 0.594], ["Sc", 0.2861, 0.6569, 0.6312], ["O", 0.7313, 0.5025, 0.939], ["O", 0.4995, 0.1342, 0.9434], ["O", 0.1974, 0.1656, 0.7673], ["Sc", 0.9295, 0.9281, 0.5656], ["O", 0.3296, 0.9973, 0.6373], ["O", 0.5511, 0.2729, 0.7109], ["Sc", 0.3774, 0.312, 0.7397], ["O", 0.0933, 0.9172, 0.5544], ["O", 0.8406, 0.0005, 0.82], ["O", 0.4286, 0.0787, 0.5696], ["Sc", 0.4899, 0.5425, 0.7434], ["Sc", 0.7214, 0.5995, 0.7832], ["O", 0.1293, 0.6311, 0.6014], ["Sc", 0.8616, 0.3959, 0.8272], ["O", 0.2451, 0.2926, 0.5306], ["Sc", 0.1107, 0.7451, 0.5566], ["O", 0.0041, 0.8355, 0.7462], ["O", 0.928, 0.5315, 0.5185], ["Sc", 0.1741, 0.309, 0.6284], ["O", 0.0083, 0.2743, 0.7384], ["O", 0.2026, 0.438, 0.9323], ["O", 0.999, 0.9882, 0.8992], ["O", 0.442, 0.4153, 0.9536], ["Sc", 0.3975, 0.8894, 0.596], ["O", 0.3735, 0.0727, 0.7158], ["O", 0.4606, 0.5867, 0.6198], ["O", 0.4205, 0.3194, 0.4854], ["O", 0.3106, 0.5132, 0.8446], ["Sc", 0.1095, 0.1989, 0.5451], ["O", 0.0578, 0.4427, 0.6677], ["Sc", 0.8186, 0.7291, 0.7013], ["O", 0.3752, 0.2681, 0.8753], ["Sc", 0.9062, 0.85, 0.7953], ["O", 0.0488, 0.2107, 0.658], ["O", 0.8728, 0.2817, 0.5031], ["O", 0.6014, 0.669, 0.8859], ["O", 0.4817, 0.7543, 0.5684], ["O", 0.5173, 0.997, 0.7829], ["O", 0.8158, 0.2623, 0.5858], ["O", 0.3963, 0.6185, 0.9128], ["Sc", 0.5947, 0.0422, 0.5624], ["O", 0.7099, 0.4654, 0.549], ["O", 0.9801, 0.6397, 0.9068], ["Hf", 0.3466, 0.4214, 0.898], ["O", 0.5971, 0.6419, 0.9807], ["O", 0.0332, 0.8307, 0.8337], ["Sc", 0.1585, 0.9823, 0.6112], ["Sc", 0.9809, 0.8124, 0.8966], ["O", 0.4906, 0.3937, 0.5689], ["O", 0.2688, 0.057, 0.9303], ["O", 0.237, 0.2837, 0.692], ["O", 0.5448, 0.6392, 0.794], ["O", 0.6807, 0.2615, 0.9562], ["O", 0.7081, 0.9687, 0.9332], ["Sc", 0.7129, 0.989, 0.6461], ["Sc", 0.6591, 0.8374, 0.8924], ["O", 0.7927, 0.3186, 0.7064], ["O", 0.5072, 0.5977, 0.5058], ["Sc", 0.4312, 0.4239, 0.6366], ["O", 0.4946, 0.4079, 0.7785], ["O", 0.3696, 0.8364, 0.9717], ["O", 0.6383, 0.8948, 0.8371], ["O", 0.7698, 0.0207, 0.5817], ["Sc", 0.6519, 0.3205, 0.5737], ["Sc", 0.0365, 0.495, 0.9293], ["O", 0.0554, 0.4084, 0.8209], ["O", 0.8183, 0.7785, 0.8821], ["O", 0.0979, 0.5977, 0.9781], ["Sc", 0.814, 0.6045, 0.8914], ["O", 0.2465, 0.8138, 0.5944], ["Sc", 0.9302, 0.1567, 0.6212], ["Sc", 0.732, 0.5415, 0.6423], ["Sc", 0.8561, 0.1662, 0.7292], ["Sc", 0.0743, 0.2517, 0.801], ["O", 0.5762, 0.9183, 0.6127], ["O", 0.3222, 0.0112, 0.8435], ["O", 0.5786, 0.135, 0.8604], ["O", 0.9325, 0.7569, 0.5631], ["O", 0.6856, 0.3306, 0.8157], ["O", 0.8002, 0.7358, 0.7644], ["O", 0.4773, 0.9013, 0.8946], ["Hf", 0.8202, 0.1388, 0.5338], ["O", 0.8763, 0.5311, 0.6026], ["O", 0.9201, 0.8337, 0.964], ["O", 0.7816, 0.5543, 0.8366], ["Sc", 0.4092, 0.1037, 0.8935], ["Sc", 0.541, 0.1077, 0.7343], ["Sc", 0.4421, 0.1233, 0.6351], ["O", 0.8058, 0.1302, 0.665], ["O", 0.5135, 0.454, 0.8727], ["Sc", 0.35, 0.7908, 0.91], ["Sc", 0.6708, 0.3557, 0.7536], ["O", 0.2777, 0.901, 0.7658], ["O", 0.405, 0.4573, 0.6991], ["O", 0.6548, 0.184, 0.528], ["Sc", 0.9841, 0.9178, 0.6881], ["O", 0.6375, 0.3997, 0.6358], ["O", 0.7042, 0.1355, 0.758], ["Sc", 0.2145, 0.471, 0.6986], ["O", 0.8367, 0.4561, 0.7685], ["Sc", 0.4668, 0.898, 0.8315], ["O", 0.4036, 0.7936, 0.6558], ["Sc", 0.5557, 0.5496, 0.9306], ["Sc", 0.534, 0.7728, 0.5129], ["Sc", 0.5536, 0.5544, 0.5631], ["O", 0.8777, 0.9939, 0.503], ["O", 0.9447, 0.3733, 0.967], ["O", 0.0458, 0.3305, 0.5801], ["O", 0.1431, 0.673, 0.4968], ["O", 0.1948, 0.8391, 0.8898], ["Sc", 0.8127, 0.3415, 0.9301], ["O", 0.8604, 0.5566, 0.6848], ["Sc", 0.8126, 0.6353, 0.5516], ["Sc", 0.0987, 0.6974, 0.7302], ["O", 0.6728, 0.6876, 0.6728], ["Hf", 0.9391, 0.4295, 0.7183], ["O", 0.8206, 0.1873, 0.8974], ["O", 0.1815, 0.1417, 0.5955], ["O", 0.6475, 0.5166, 0.7333], ["Hf", 0.4633, 0.61, 0.8471], ["O", 0.5869, 0.071, 0.6769], ["O", 0.9022, 0.4332, 0.8891], ["O", 0.7109, 0.7279, 0.5097], ["Sc", 0.2072, 0.8159, 0.8169], ["O", 0.2203, 0.6483, 0.6893], ["O", 0.9805, 0.0591, 0.7241], ["O", 0.9686, 0.1118, 0.5619], ["O", 0.1824, 0.6784, 0.7866], ["Sc", 0.3933, 0.2587, 0.5526], ["O", 0.9847, 0.9781, 0.6265], ["O", 0.8087, 0.8909, 0.6826], ["O", 0.3639, 0.2673, 0.6184], ["Sc", 0.6686, 0.2448, 0.6648], ["Sc", 0.5582, 0.7384, 0.6306], ["O", 0.0911, 0.1355, 0.8489], ["O", 0.3706, 0.7574, 0.8416], ["Sc", 0.0053, 0.5882, 0.6395], ["O", 0.0639, 0.5335, 0.7418], ["O", 0.1254, 0.1396, 0.4845], ["Sc", 0.3158, 0.9237, 0.6959], ["Sc", 0.1755, 0.5116, 0.8], ["O", 0.5729, 0.9467, 0.5116], ["O", 0.4393, 0.2028, 0.7839], ["Sc", 0.66, 0.127, 0.9181], ["Sc", 0.3277, 0.0636, 0.7815], ["O", 0.9903, 0.7345, 0.6761], ["Sc", 0.522, 0.3045, 0.8308], ["O", 0.1563, 0.9818, 0.6834]]}, "structure_after_r2scan": {"lattice_angstrom": [[11.81, 0.0, 0.0], [0.0, 11.81, 0.0], [0.0, 0.0, 32.229]], "sites_fractional": [["In", 0.0035, 0.0181, 0.4577], ["In", 0.2499, 0.2548, 0.4624], ["In", 0.0128, 0.5514, 0.469], ["In", 0.2479, 0.7452, 0.4589], ["In", 0.4778, 0.9676, 0.4612], ["In", 0.7749, 0.2777, 0.4515], ["In", 0.4717, 0.4872, 0.455], ["In", 0.7709, 0.8223, 0.4678], ["P", 0.1136, 0.3903, 0.4207], ["P", 0.3717, 0.1141, 0.4176], ["P", 0.1228, 0.8784, 0.4157], ["P", 0.3662, 0.6256, 0.4093], ["P", 0.634, 0.3916, 0.4135], ["P", 0.8723, 0.1266, 0.4089], ["P", 0.6263, 0.8797, 0.4122], ["P", 0.8758, 0.6563, 0.4199], ["In", 0.0057, 0.2592, 0.3683], ["In", 0.251, 0.9988, 0.3681], ["In", 0.0026, 0.7533, 0.3676], ["In", 0.2419, 0.4937, 0.3676], ["In", 0.4988, 0.2484, 0.3729], ["In", 0.747, 0.9999, 0.3645], ["In", 0.5013, 0.7491, 0.367], ["In", 0.7636, 0.5166, 0.369], ["P", 0.125, 0.125, 0.3206], ["P", 0.375, 0.375, 0.3206], ["P", 0.125, 0.625, 0.3206], ["P", 0.375, 0.875, 0.3206], ["P", 0.625, 0.125, 0.3206], ["P", 0.875, 0.375, 0.3206], ["P", 0.625, 0.625, 0.3206], ["P", 0.875, 0.875, 0.3206], ["In", 0.0, 0.0, 0.2748], ["In", 0.25, 0.25, 0.2748], ["In", 0.0, 0.5, 0.2748], ["In", 0.25, 0.75, 0.2748], ["In", 0.5, 0.0, 0.2748], ["In", 0.75, 0.25, 0.2748], ["In", 0.5, 0.5, 0.2748], ["In", 0.75, 0.75, 0.2748], ["P", 0.125, 0.375, 0.229], ["P", 0.375, 0.125, 0.229], ["P", 0.125, 0.875, 0.229], ["P", 0.375, 0.625, 0.229], ["P", 0.625, 0.375, 0.229], ["P", 0.875, 0.125, 0.229], ["P", 0.625, 0.875, 0.229], ["P", 0.875, 0.625, 0.229], ["In", 0.0, 0.25, 0.1832], ["In", 0.25, 0.0, 0.1832], ["In", 0.0, 0.75, 0.1832], ["In", 0.25, 0.5, 0.1832], ["In", 0.5, 0.25, 0.1832], ["In", 0.75, 0.0, 0.1832], ["In", 0.5, 0.75, 0.1832], ["In", 0.75, 0.5, 0.1832], ["P", 0.125, 0.125, 0.1374], ["P", 0.375, 0.375, 0.1374], ["P", 0.125, 0.625, 0.1374], ["P", 0.375, 0.875, 0.1374], ["P", 0.625, 0.125, 0.1374], ["P", 0.875, 0.375, 0.1374], ["P", 0.625, 0.625, 0.1374], ["P", 0.875, 0.875, 0.1374], ["In", 0.0027, 0.9966, 0.0885], ["In", 0.2546, 0.2449, 0.0905], ["In", 0.0059, 0.4939, 0.091], ["In", 0.2478, 0.7501, 0.0905], ["In", 0.5028, 0.0025, 0.0892], ["In", 0.7476, 0.2469, 0.0885], ["In", 0.4993, 0.4961, 0.0911], ["In", 0.7512, 0.7488, 0.092], ["P", 0.1471, 0.382, 0.0441], ["P", 0.3789, 0.1241, 0.0396], ["P", 0.1354, 0.8769, 0.0404], ["P", 0.3583, 0.6076, 0.0458], ["P", 0.6153, 0.3694, 0.0431], ["P", 0.8663, 0.1039, 0.0375], ["P", 0.6348, 0.8755, 0.0429], ["P", 0.8735, 0.6189, 0.0462], ["In", 0.9919, 0.2648, 0.0162], ["In", 0.2859, 0.9789, 0.9904], ["In", 0.0225, 0.7236, 0.0025], ["In", 0.261, 0.5099, 0.9802], ["In", 0.4958, 0.2461, 0.9869], ["In", 0.7851, 0.9271, 0.9847], ["In", 0.4858, 0.7482, 0.011], ["In", 0.7167, 0.5274, 0.0039], ["O", 0.8807, 0.1876, 0.8103], ["O", 0.2517, 0.4309, 0.6383], ["O", 0.3903, 0.823, 0.4833], ["O", 0.5907, 0.1379, 0.617], ["Hf", 0.1024, 0.1243, 0.7128], ["Sc", 0.6424, 0.9906, 0.8177], ["Sc", 0.1314, 0.9768, 0.8874], ["O", 0.2664, 0.4256, 0.7622], ["Hf", 0.8942, 0.0758, 0.8635], ["Sc", 0.8788, 0.379, 0.5584], ["O", 0.6564, 0.6147, 0.5908], ["Sc", 0.2717, 0.6261, 0.6328], ["O", 0.7053, 0.4802, 0.9389], ["O", 0.4752, 0.107, 0.942], ["O", 0.1685, 0.1176, 0.7712], ["Sc", 0.9248, 0.9037, 0.5705], ["O", 0.3028, 0.9689, 0.6397], ["O", 0.5393, 0.2477, 0.7209], ["Sc", 0.3685, 0.2905, 0.7409], ["O", 0.0915, 0.8966, 0.566], ["O", 0.8141, 0.961, 0.828], ["O", 0.4178, 0.0375, 0.5745], ["Sc", 0.4465, 0.525, 0.7529], ["Sc", 0.665, 0.6398, 0.8006], ["O", 0.1077, 0.6039, 0.6063], ["Sc", 0.836, 0.3697, 0.8282], ["O", 0.2543, 0.2561, 0.5271], ["Sc", 0.1038, 0.7205, 0.5611], ["O", 0.0205, 0.8149, 0.7546], ["O", 0.9045, 0.5101, 0.5171], ["Sc", 0.1371, 0.2972, 0.6299], ["O", 0.9899, 0.2425, 0.739], ["O", 0.1788, 0.3985, 0.9323], ["O", 0.9618, 0.9682, 0.9046], ["O", 0.4091, 0.389, 0.957], ["Sc", 0.3753, 0.8644, 0.5971], ["O", 0.3667, 0.0321, 0.717], ["O", 0.4418, 0.5564, 0.6171], ["O", 0.405, 0.3337, 0.4589], ["O", 0.2693, 0.4695, 0.8518], ["Sc", 0.0991, 0.1917, 0.5425], ["O", 0.0376, 0.4072, 0.6678], ["Sc", 0.7883, 0.6886, 0.7064], ["O", 0.3587, 0.2205, 0.8725], ["Sc", 0.9008, 0.8332, 0.7969], ["O", 0.0454, 0.1609, 0.6538], ["O", 0.8623, 0.2562, 0.5057], ["O", 0.5477, 0.6434, 0.8882], ["O", 0.4766, 0.7492, 0.5702], ["O", 0.4831, 0.9622, 0.7912], ["O", 0.8069, 0.2313, 0.5868], ["O", 0.3525, 0.5987, 0.9246], ["Sc", 0.5874, 0.007, 0.5678], ["O", 0.6926, 0.4206, 0.5541], ["O", 0.9594, 0.6143, 0.9089], ["Hf", 0.3203, 0.3634, 0.8991], ["O", 0.5838, 0.6298, 0.9792], ["O", 0.0197, 0.8257, 0.841], ["Sc", 0.1375, 0.989, 0.6178], ["Sc", 0.9574, 0.7895, 0.9038], ["O", 0.4697, 0.3454, 0.5743], ["O", 0.2526, 0.0233, 0.9286], ["O", 0.2137, 0.2613, 0.7022], ["O", 0.4676, 0.643, 0.8031], ["O", 0.6534, 0.2419, 0.9565], ["O", 0.6831, 0.9425, 0.9319], ["Sc", 0.6993, 0.9617, 0.6538], ["Sc", 0.6257, 0.8009, 0.894], ["O", 0.7685, 0.2858, 0.7161], ["O", 0.4999, 0.577, 0.5085], ["Sc", 0.4217, 0.3915, 0.64], ["O", 0.4781, 0.3855, 0.7837], ["O", 0.3689, 0.8298, 0.9723], ["O", 0.6138, 0.8155, 0.8314], ["O", 0.7671, 0.993, 0.5849], ["Sc", 0.631, 0.2758, 0.5795], ["Sc", 0.0219, 0.4725, 0.9322], ["O", 0.0317, 0.3701, 0.8212], ["O", 0.7846, 0.7447, 0.89], ["O", 0.0992, 0.584, 0.9752], ["Sc", 0.7979, 0.5728, 0.8929], ["O", 0.2434, 0.7653, 0.594], ["Sc", 0.9019, 0.12, 0.6244], ["Sc", 0.7153, 0.5108, 0.6386], ["Sc", 0.834, 0.1389, 0.7459], ["Sc", 0.0495, 0.2128, 0.8035], ["O", 0.5597, 0.8983, 0.6217], ["O", 0.2636, 0.9593, 0.8417], ["O", 0.5669, 0.099, 0.8608], ["O", 0.9225, 0.7358, 0.5633], ["O", 0.6681, 0.3055, 0.8169], ["O", 0.7891, 0.7213, 0.77], ["O", 0.4509, 0.8779, 0.8868], ["Hf", 0.8105, 0.1138, 0.5362], ["O", 0.8618, 0.511, 0.6024], ["O", 0.9065, 0.8131, 0.9666], ["O", 0.7476, 0.5359, 0.8369], ["Sc", 0.3943, 0.0518, 0.8919], ["Sc", 0.5239, 0.0814, 0.7431], ["Sc", 0.4419, 0.072, 0.6472], ["O", 0.7899, 0.1045, 0.6697], ["O", 0.4746, 0.4269, 0.8783], ["Sc", 0.3074, 0.7775, 0.9154], ["Sc", 0.6551, 0.3695, 0.7592], ["O", 0.2774, 0.8567, 0.7647], ["O", 0.4011, 0.4355, 0.7018], ["O", 0.6452, 0.1484, 0.5337], ["Sc", 0.9649, 0.8863, 0.694], ["O", 0.6219, 0.3656, 0.6408], ["O", 0.6836, 0.072, 0.7664], ["Sc", 0.199, 0.4415, 0.7016], ["O", 0.8266, 0.4265, 0.7711], ["Sc", 0.438, 0.8264, 0.8244], ["O", 0.3847, 0.7628, 0.6578], ["Sc", 0.5281, 0.524, 0.9335], ["Sc", 0.5303, 0.7499, 0.5148], ["Sc", 0.537, 0.5078, 0.5627], ["O", 0.8659, 0.9598, 0.4999], ["O", 0.923, 0.3647, 0.9702], ["O", 0.0355, 0.3197, 0.5779], ["O", 0.1314, 0.6638, 0.4989], ["O", 0.1442, 0.8153, 0.9135], ["Sc", 0.7916, 0.3213, 0.9334], ["O", 0.8359, 0.5169, 0.6858], ["Sc", 0.8002, 0.6197, 0.5514], ["Sc", 0.0813, 0.6621, 0.7331], ["O", 0.6562, 0.6517, 0.6703], ["Hf", 0.9177, 0.396, 0.7208], ["O", 0.7971, 0.1707, 0.8997], ["O", 0.1915, 0.1429, 0.5922], ["O", 0.6166, 0.5397, 0.752], ["Hf", 0.4007, 0.5816, 0.8566], ["O", 0.5798, 0.0448, 0.687], ["O", 0.8784, 0.4088, 0.8899], ["O", 0.7063, 0.7164, 0.5116], ["Sc", 0.1735, 0.798, 0.8119], ["O", 0.2013, 0.6186, 0.6919], ["O", 0.9524, 0.0286, 0.7303], ["O", 0.9655, 0.0857, 0.5629], ["O", 0.1511, 0.6447, 0.7915], ["Sc", 0.3549, 0.2, 0.5719], ["O", 0.9629, 0.9502, 0.6318], ["O", 0.7915, 0.8549, 0.6889], ["O", 0.3742, 0.2231, 0.6354], ["Sc", 0.6526, 0.2154, 0.6737], ["Sc", 0.5392, 0.7082, 0.6296], ["O", 0.0582, 0.1134, 0.8548], ["O", 0.3074, 0.7271, 0.8522], ["Sc", 0.9842, 0.56, 0.6432], ["O", 0.0512, 0.4937, 0.7425], ["O", 0.105, 0.1385, 0.482], ["Sc", 0.2956, 0.887, 0.6974], ["Sc", 0.1492, 0.4789, 0.8015], ["O", 0.5811, 0.9239, 0.5119], ["O", 0.413, 0.1735, 0.7861], ["Sc", 0.6375, 0.1042, 0.919], ["Sc", 0.307, 0.0252, 0.7839], ["O", 0.9634, 0.7002, 0.6855], ["Sc", 0.5037, 0.2684, 0.8309], ["O", 0.1348, 0.9559, 0.6882]]}, "definitions": "The barrier for holes is the channel's valence edge less the insulator's, and that for electrons is the insulator's conduction edge less the channel's. By our own rule, the glass's valence edge passes over one filled level for every 20 anions, which in oxides usually puts it 0.2 to 0.7 eV under the highest, and with nitrogen can put it further. Its conduction edge passes over up to as many empty levels that are spread over fewer than ten atoms.", "run_times": ["r²SCAN and HSE06 on the channel's crystal in our DFT code (8 atoms): 28 s on 16 vCPUs (AMD EPYC).", "melt, quench and vibrations of the glass with PET-MAD, 6 runs (102 atoms): 848 to 882 s each on 4 vCPUs (Intel Xeon).", "r²SCAN relaxation of the glass in our DFT code, 6 runs (102 atoms): 96 to 300 s each on 16 vCPUs (AMD EPYC, Intel Xeon).", "levels of the glass in our DFT code, once with HSE06 and twice with dielectric-dependent PBE0, 6 runs (102 atoms): 408 to 604 s each on 16 vCPUs (AMD EPYC, Intel Xeon).", "melt and quench of the insulator on the channel with PET-MAD, 10 runs (248 atoms): 587 to 1,002 s each on 16 vCPUs (AMD EPYC, Intel Xeon).", "r²SCAN relaxation of the stack in our DFT code, 10 runs (248 atoms): 270 to 643 s each on 16 vCPUs (AMD EPYC, Intel Xeon)."]}